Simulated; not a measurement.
{"formula": "Zr5AgIn3", "space_group": "P6_3/mcm", "property": "electric field gradients and quadrupole couplings", "method": {"name": "r²SCAN", "program": "dft", "known_error": "In our tests on 74 crystals, 83 quadrupole couplings of various elements lay typically 10% from the measured ones, and within 25% four times in five, though small ones can be far off."}, "notes": ["The gradients are for atoms at rest. Vzz is the tensor's principal value of largest size. A coupling is the size of eQVzz/h, for the isotope's tabulated quadrupole moment Q (Stone, IAEA, INDC(NDS)-0833, 2021). A site's number counts its element's sites in the structure's order.", "Spin–orbit coupling is left out, which can move the gradients at and beside In. In our tests it moved some heavy elements' by next to nothing, and Bi's in Bi₂Se₃ by over half."], "caution": "Some of these results are doubtful; see the notes after them.", "structure": {"cell": {"a": 8.759, "c": 5.948}, "sites": [["Zr", "4d", "1/3", "2/3", 0], ["Zr", "6g", 0.2986, 0, 0.25], ["Ag", "2b", 0, 0, 0], ["In", "6g", 0.6355, 0, 0.25]], "relaxed_in": "r²SCAN", "starting_structure": "a calculated one from the Materials Project"}, "values": {"sites": {"Zr1": {"Vzz_1e21_V_per_m2": 4.99, "asymmetry": 0.0, "isotope": "91Zr", "quadrupole_coupling_size_MHz": 21.2, "highest_NQR_line_MHz": 6.36}, "Zr2": {"Vzz_1e21_V_per_m2": -5.87, "asymmetry": 0.72, "isotope": "91Zr", "quadrupole_coupling_size_MHz": 25.0, "highest_NQR_line_MHz": 6.93}, "Ag": {"Vzz_1e21_V_per_m2": -0.86, "asymmetry": 0.0}, "In": {"Vzz_1e21_V_per_m2": -6.54, "asymmetry": 0.72, "Vzz_axis": "at right angles to c", "isotope": "115In", "quadrupole_coupling_size_MHz": 122, "highest_NQR_line_MHz": 19.5}}}, "ground_state": {"method": "r²SCAN", "program": "dft", "energy_above_hull_meV_per_atom": 30, "magnetic_order": "none"}, "notes_on_the_results": {"notes": ["By Löwdin's projections, In's p orbital along the axis of Vzz holds 0.93 electrons, and the two across it 0.86 each on average. These counts move charge from anions to cations, so they compare only between sites with like neighbours, and to about 0.03 electron. In our tests an imbalance of under 0.2 electron followed the gradient poorly.", "At Zr1, Zr2 and Ag, a coarser mesh of k-points may change the gradient by up to a quarter, or by 0.04 × 10²¹ V/m² where it is small."]}, "run_times": {"this_property": ["r²SCAN single point with electric field gradients, 2 runs (18 atoms): 13 s (324 k-points) and 18 s (704 k-points) on 16 vCPUs (AMD EPYC).", "r²SCAN single point (18 atoms, 324 k-points): 17 s on 16 vCPUs (AMD EPYC).", "Together these used 13 vCPU-minutes."]}}